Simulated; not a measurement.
{"formula": "TmPO4", "space_group": "I4_1/amd", "property": "the electronic and static permittivities, Born charges and optical vibrations at Γ", "method": {"name": "the dielectric response, starting from the crystal as relaxed in revPBE", "program": "our DFT code", "run_in": "revPBE", "as_run": ["Our DFT code calculated the response to a field and the vibrations at Γ by perturbation theory in revPBE, for the relaxed crystal."], "by_quantity": ["birefringence: revPBE, of the electrons alone, at long wavelengths; in size", "refractive index: revPBE, of the electrons alone, at long wavelengths"], "in_general": "Perturbation theory gives the electronic permittivity and, except in most magnets, the Born charges. Where it can't take the ground state's functional, another stands in. Harmonic vibrations give the ions' part. Against measurements, r²SCAN's electronic permittivity was typically 5% off (HSE06's 2%), at worst 31% high or 66% low, and the top frequency 3%. Across 120 crystals, r²SCAN's static permittivity was typically 4% off below 20, and 21% above. Our DFT code gives the electrons' response and force constants. A repeat uses VASP. Our own scripts take slopes where runs give only forces or Berry phases, impose symmetry and sum rules, find the modes, and apply Gonze and Lee's formulas.", "caveats": ["Our PAW files hold the 4f electrons of Tm in the core, as those of a trivalent ion, so its 4f moments and levels are left out unless a method treats that shell by name."]}, "notes": ["Our DFT code calculated the response to a field and the vibrations at Γ by perturbation theory in revPBE, for the relaxed crystal."], "structure": {"origin_choice": 2, "cell": {"a": 6.954, "c": 6.014}, "sites": [["Tm", "4a", 0, 0.75, 0.125], ["P", "4b", 0, 0.25, 0.375], ["O", "16h", 0, 0.0753, 0.2119]], "relaxed_in": "revPBE", "starting_structure": "a measured one from the Crystallography Open Database"}, "values": {"electronic_permittivity": 3.23, "static_permittivity": 9.9, "refractive_index": 1.799, "birefringence": 0.115, "lowest_optical_vibration_at_Γ_in_cm⁻¹": 124, "highest_vibration_at_Γ_without_the_longitudinal_shift_in_cm⁻¹": 1005, "highest_vibration_at_Γ_with_the_longitudinal_shift_in_cm⁻¹": 1129}, "notes_on_the_results": {"notes": ["Electronic permittivity ε∞, with the ions held: 3.10 in the plane of a and b and 3.51 along c, with a mean of 3.23. Well below the gap and above the vibrations, the mean gives a refractive index of 1.799, and the birefringence is 0.115, with the higher index for a field along c.", "Born charges in e, as means over directions: Tm +3.94, P +3.64 (principal values +3.29, +3.29 and +4.36), O −1.90 (principal values −2.90, −1.78 and −1.01).", "Static permittivity, with the ions free and the cell held: 9.50 in the plane of a and b and 10.6 along c, with a mean of 9.88. Of the 6.65 that the ions add to the mean, 3.49 comes from the vibration at 174 cm⁻¹ (kinetic energy 46% O, 35% Tm and 18% P), 1.97 from that at 243 cm⁻¹ (55% O, 35% Tm and 10% P) and 0.56 from that at 932 cm⁻¹ (57% O and 43% P). The polar vibrations' mean frequency, weighted by what each adds and taken over inverse squares, is 210 cm⁻¹.", "Optical vibrations at Γ, without the longitudinal shift, run from 124 to 1005 cm⁻¹, and number 33. The lowest one's kinetic energy is 89% Tm, and the highest one's 60% O and 40% P. With the field that a long polar wave brings, the highest frequency in any direction is 1129 cm⁻¹, and that vibration's kinetic energy is 52% O and 48% P."]}, "run_times": {"this_calculation": ["Our DFT code, revPBE DFPT Γ-point phonons, permittivity and Born charges with their ground state (12 atoms, 4×4×4 k-mesh): 64 s on 4 vCPUs (AMD EPYC)."]}}